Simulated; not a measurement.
{"material": "Ag(001) on La-ended La₂SiO₅(010) (X1 oxyorthosilicate structure)", "family": "metal films on oxides and halides", "design": {"metal": "Ag(001)", "substrate": "La2SiO5(010):La"}, "interface": "Ag(001) on La-ended La₂SiO₅(010) (X1 oxyorthosilicate structure)", "metal_structure": "fcc", "model": "A clean film on a clean face, at 0 K. It is strained to a common cell with at least six of its atoms to a layer, and never to a smaller one or a multiple of that, even where the two lattices match, so it usually meets the face at many different sites. The work of adhesion is the work to part them, or twice the metal's surface energy if that is less. The contact angle follows from it by the Young–Dupré equation.", "method": "r²SCAN+rVV10 with PAW at 450 eV, in the DFT code. The learned potential PET-MAD searched for the face's reconstruction and the film's placing, and DFT relaxed the lowest that it found, with the ceramic's lower half held and the film's outer layers rigid. There is no dipole correction. Each material's crystal and surface energy, and an insulator's band edges, were calculated once beforehand, and aren't among this design's timed runs.", "check_against_measurements": {"summary": "The work of adhesion was compared with published wetting, mostly read at second hand (Harding 1970, Ogino 1973, Li 1992, Gladkikh 2015, and others). Nearly all is of liquid drops, whose works were divided by 0.78, the median ratio of the liquids' measured tensions to the calculated surface energies. On 46 pairs, changes were 0.73 J/m² off, against 0.84 for predicting none, but changes of substrate alone were no better than predicting none, and Fe, Co and Ni on silica came out about 1 J/m² too low. So the least change is supported only for a change of metal. A single contact angle, fitted to all pairs, does better, at 0.60. Pairs that reacted in the laboratory were left out, though some are allowed here, such as Ti on MgO. The angle was not scored, and the height and the barrier are unchecked. Three pairs that were found later, on Y₂O₃ and BaTiO₃, were missed by 0.4 to 0.6 J/m², and leave those figures nearly as they are. Only 16 of the listed crystals were compared, so the rest are unchecked, as are films of Sb, Bi and compounds.", "properties": {"work of adhesion": {"bar": "missed, with an error in a change of 0.73 J/m² where at most 0.45 was allowed, and 73% of signs right where 80% were needed", "least_change_taken_as_resolved": "0.8 J/m²"}}, "failed": {"a work of adhesion's change between two substrates": "an error in a change of 0.68 J/m², against a bar of 0.45 and 0.60 for predicting no change"}}, "warnings": ["This face's ending names its highest atoms, or an ionic crystal's highest cation, which needn't make up its whole outer plane."], "work_of_adhesion_J_per_m2": 0.65, "work_to_part_J_per_m2": 0.65, "work_to_part_before_sides_relax_J_per_m2": 0.74, "work_to_part_by_PET_MAD_J_per_m2": 0.4, "given_back_as_sides_relax_J_per_m2": {"film": 0.04, "ceramic": 0.05}, "contact_angle_degrees": 120, "metal_surface_energy_J_per_m2": 1.29, "ceramic_surface_energy_mean_of_both_faces_J_per_m2": 1.41, "first_layer_above_highest_ceramic_atom_angstrom": 2.43, "first_layer_to_nearest_ceramic_atom": {"Ag–La": {"least_angstrom": 3.14, "mean_angstrom": 3.58, "film_atoms": 15, "film_atoms_near_the_least": 9, "near_means_within_angstrom": 0.35}, "Ag–O": {"least_angstrom": 2.29, "mean_angstrom": 3.18, "film_atoms": 15, "film_atoms_near_the_least": 3, "near_means_within_angstrom": 0.35}, "Ag–Si": {"least_angstrom": 4.9, "mean_angstrom": 5.66, "film_atoms": 15, "film_atoms_near_the_least": 6, "near_means_within_angstrom": 0.35}}, "in_the_top_angstrom_of_a_cell_of_the_bare_face": "2 La and 4 O", "area_angstrom2": 123.8, "film_principal_strains": [0.0201, -0.0255], "angle_as_laid_between_film_shortest_in_plane_bond_and_face_shortest_repeat_degrees": 0.0, "k_mesh": [3, 2, 1], "electron_barrier_with_HSE06_edges_eV": 2.76, "ceramic_HSE06_gap_on_its_mesh_eV": 6.28, "barrier_range_over_the_middle_atoms_eV": 0.71, "barrier_definition": "The bulk's HSE06 conduction edge, lined up on the electrostatic potential at the slab's middle atoms, less the slab's r²SCAN+rVV10 Fermi level. The range is the span of those atoms' line-ups. That span is between single sites of a thin, relaxed slab, and isn't the mean's error. In 173 test designs the innermost atoms alone moved the mean by at most about 0.25 eV.", "bulk_HSE06_and_r2SCAN_edges_seconds_on_16_CPUs": 377, "crystals": ["La₂SiO₅ is indexed in P21/c, with a = 9.288 Å, b = 7.463 Å, c = 7.031 Å, β = 108.5°, as DFT relaxed it. It started from the Materials Project's entry mp-5152, which PET-MAD relaxed first."], "structure_relaxed_by_PET_MAD": {"cell_angstrom": [[2.953, 8.806, 0.0], [-14.063, 0.0, 0.0], [0.0, 0.0, 34.128]], "elements": ["La", "La", "O", "O", "O", "O", "La", "La", "O", "O", "O", "O", "La", "La", "O", "O", "O", "O", "La", "La", "Si", "Si", "O", "O", "O", "O", "O", "O", "O", "O", "Si", "Si", "La", "La", "O", "O", "O", "O", "La", "La", "O", "O", "O", "O", "La", "La", "O", "O", "O", "O", "La", "La", "Si", "Si", "O", "O", "O", "O", "O", "O", "O", "O", "Si", "Si", "La", "La", "O", "O", "O", "O", "La", "La", "O", "O", "O", "O", "La", "La", "O", "O", "O", "O", "La", "La", "Si", "Si", "O", "O", "O", "O", "O", "O", "O", "O", "Si", "Si", "La", "La", "O", "O", "O", "O", "La", "La", "O", "O", "O", "O", "La", "La", "O", "O", "O", "O", "La", "La", "Si", "Si", "O", "O", "O", "O", "O", "O", "O", "O", "Si", "Si", "Ag", "Ag", "Ag", "Ag", "Ag", "Ag", "Ag", "Ag", "Ag", "Ag", "Ag", "Ag", "Ag", "Ag", "Ag", "Ag", "Ag", "Ag", "Ag", "Ag", "Ag", "Ag", "Ag", "Ag", "Ag", "Ag", "Ag", "Ag", "Ag", "Ag", "Ag", "Ag", "Ag", "Ag", "Ag", "Ag", "Ag", "Ag", "Ag", "Ag", "Ag", "Ag", "Ag", "Ag", "Ag", "Ag", "Ag", "Ag", "Ag", "Ag", "Ag", "Ag", "Ag", "Ag", "Ag", "Ag", "Ag", "Ag", "Ag", "Ag"], "positions_angstrom": [[-3.819, 4.686, 19.828], [-10.811, 4.765, 19.798], [-1.496, 5.499, 19.848], [-8.575, 5.64, 19.742], [-12.824, 3.595, 19.996], [-5.932, 3.736, 19.998], [-1.68, 7.698, 19.582], [-8.772, 7.824, 19.543], [-2.917, 0.515, 18.734], [-9.915, 0.561, 18.787], [-3.909, 7.114, 19.825], [-11.007, 7.195, 19.724], [1.858, 7.658, 17.862], [-5.139, 7.676, 17.962], [-2.57, 3.22, 18.199], [-9.579, 3.246, 18.168], [-4.929, 5.339, 17.874], [-11.986, 5.314, 17.858], [-0.137, 4.252, 18.38], [-7.216, 4.365, 18.299], [-2.642, 1.68, 17.655], [-9.65, 1.69, 17.666], [-0.358, 6.751, 17.566], [-7.338, 6.851, 17.507], [-2.71, 7.802, 17.283], [-9.729, 7.821, 17.239], [-1.25, 1.262, 16.871], [-8.265, 1.243, 16.889], [-3.786, 1.739, 16.456], [-10.801, 1.714, 16.471], [-1.521, 6.997, 16.436], [-8.535, 7.018, 16.402], [-4.006, 4.19, 16.085], [-11.029, 4.174, 16.085], [0.778, 3.332, 16.085], [-6.26, 3.345, 16.081], [-1.928, 5.504, 15.936], [-8.918, 5.491, 15.982], [-6.036, 0.976, 15.761], [-13.068, 0.98, 15.745], [2.227, 7.976, 15.122], [-4.799, 7.975, 15.125], [-1.15, 7.948, 15.184], [-8.215, 7.926, 15.105], [-2.534, 0.968, 14.367], [-9.558, 0.957, 14.372], [-5.183, 5.442, 14.256], [-12.212, 5.442, 14.264], [-2.695, 3.334, 14.199], [-9.724, 3.333, 14.202], [-0.476, 4.312, 14.307], [-7.503, 4.309, 14.297], [2.033, 7.011, 13.842], [-4.993, 7.013, 13.842], [-0.326, 1.796, 13.769], [-7.355, 1.796, 13.773], [-4.889, 1.17, 13.525], [-11.916, 1.181, 13.523], [0.788, 7.576, 12.946], [-6.233, 7.582, 12.942], [-3.75, 6.985, 12.769], [-10.788, 6.985, 12.768], [-6.136, 1.774, 12.667], [-13.168, 1.774, 12.667], [-3.652, 4.519, 12.341], [-10.683, 4.519, 12.341], [-1.386, 5.406, 12.32], [-8.417, 5.406, 12.32], [1.079, 3.354, 12.268], [-5.952, 3.354, 12.268], [-1.549, 7.832, 12.122], [-8.58, 7.832, 12.122], [-2.99, 0.889, 11.376], [-10.022, 0.889, 11.376], [-6.418, 0.857, 11.379], [-13.449, 0.857, 11.379], [1.971, 7.651, 10.564], [-5.06, 7.651, 10.564], [-2.279, 3.325, 10.448], [-9.311, 3.325, 10.448], [-4.884, 5.282, 10.501], [-11.915, 5.282, 10.501], [-0.143, 4.609, 10.467], [-7.174, 4.609, 10.467], [-2.63, 1.766, 10.079], [-9.661, 1.766, 10.079], [-0.251, 7.083, 9.864], [-7.282, 7.083, 9.864], [-2.692, 7.59, 10.015], [-9.723, 7.59, 10.015], [-1.452, 0.983, 9.232], [-8.483, 0.983, 9.232], [-3.824, 1.915, 8.947], [-10.855, 1.915, 8.947], [-1.599, 7.104, 8.93], [-8.63, 7.104, 8.93], [-3.837, 4.381, 8.369], [-10.868, 4.381, 8.369], [0.756, 3.578, 8.479], [-6.275, 3.578, 8.479], [-1.644, 5.584, 8.367], [-8.675, 5.584, 8.367], [-6.09, 1.282, 8.968], [-13.122, 1.282, 8.968], [-11.491, 6.842, 8.183], [-4.46, 6.842, 8.183], [-1.712, 8.224, 7.728], [-8.743, 8.224, 7.728], [-2.443, 0.858, 6.802], [-9.475, 0.858, 6.802], [-4.929, 5.086, 6.354], [-11.961, 5.086, 6.354], [-2.054, 3.192, 6.811], [-9.086, 3.192, 6.811], [-0.308, 4.484, 6.644], [-7.34, 4.484, 6.644], [-11.773, 6.706, 6.583], [-4.742, 6.706, 6.583], [0.258, 0.803, 6.786], [-6.774, 0.803, 6.786], [-4.415, 0.568, 5.5], [-11.446, 0.568, 5.5], [0.946, 7.459, 6.141], [-6.086, 7.459, 6.141], [-3.341, 7.233, 5.8], [-10.372, 7.233, 5.8], [-2.617, 8.622, 6.276], [-9.649, 8.622, 6.276], [-6.464, 11.954, 22.466], [-6.495, 9.059, 22.359], [-3.606, 14.983, 22.402], [-9.348, 11.896, 22.214], [-9.294, 9.044, 22.526], [-6.394, 14.928, 22.527], [-12.131, 11.955, 22.387], [-12.11, 9.05, 22.396], [-9.245, 14.992, 22.485], [-14.886, 11.945, 22.589], [-14.923, 9.051, 22.509], [-12.049, 14.876, 22.378], [-3.622, 12.056, 22.124], [-17.726, 9.161, 22.45], [-14.87, 15.097, 22.529], [-4.992, 13.42, 24.459], [-5.061, 10.565, 24.463], [-5.136, 7.664, 24.513], [-7.859, 13.436, 24.462], [-7.891, 10.553, 24.479], [-7.911, 7.585, 24.524], [-10.646, 13.43, 24.441], [-10.69, 10.563, 24.47], [-10.754, 7.609, 24.52], [-13.452, 13.488, 24.487], [-13.48, 10.501, 24.528], [-13.566, 7.566, 24.504], [-16.294, 13.504, 24.467], [-16.356, 10.578, 24.514], [-16.361, 7.616, 24.525], [-6.453, 12.008, 26.59], [-6.5, 9.072, 26.59], [-3.594, 14.943, 26.59], [-9.266, 12.008, 26.59], [-9.312, 9.072, 26.59], [-6.406, 14.943, 26.59], [-12.078, 12.008, 26.59], [-12.125, 9.072, 26.59], [-9.219, 14.943, 26.59], [-14.891, 12.008, 26.59], [-14.937, 9.072, 26.59], [-12.031, 14.943, 26.59], [-3.641, 12.008, 26.59], [-17.75, 9.072, 26.59], [-14.844, 14.943, 26.59], [-5.024, 13.475, 28.628], [-5.07, 10.54, 28.628], [-5.117, 7.605, 28.628], [-7.836, 13.475, 28.628], [-7.883, 10.54, 28.628], [-7.929, 7.605, 28.628], [-10.648, 13.475, 28.628], [-10.695, 10.54, 28.628], [-10.742, 7.605, 28.628], [-13.461, 13.475, 28.628], [-13.508, 10.54, 28.628], [-13.554, 7.605, 28.628], [-16.274, 13.475, 28.628], [-16.32, 10.54, 28.628], [-16.367, 7.605, 28.628]]}, "structure_relaxed_by_DFT": {"cell_angstrom": [[2.953, 8.806, 0.0], [-14.063, 0.0, 0.0], [0.0, 0.0, 34.128]], "elements": ["La", "La", "O", "O", "O", "O", "La", "La", "O", "O", "O", "O", "La", "La", "O", "O", "O", "O", "La", "La", "Si", "Si", "O", "O", "O", "O", "O", "O", "O", "O", "Si", "Si", "La", "La", "O", "O", "O", "O", "La", "La", "O", "O", "O", "O", "La", "La", "O", "O", "O", "O", "La", "La", "Si", "Si", "O", "O", "O", "O", "O", "O", "O", "O", "Si", "Si", "La", "La", "O", "O", "O", "O", "La", "La", "O", "O", "O", "O", "La", "La", "O", "O", "O", "O", "La", "La", "Si", "Si", "O", "O", "O", "O", "O", "O", "O", "O", "Si", "Si", "La", "La", "O", "O", "O", "O", "La", "La", "O", "O", "O", "O", "La", "La", "O", "O", "O", "O", "La", "La", "Si", "Si", "O", "O", "O", "O", "O", "O", "O", "O", "Si", "Si", "Ag", "Ag", "Ag", "Ag", "Ag", "Ag", "Ag", "Ag", "Ag", "Ag", "Ag", "Ag", "Ag", "Ag", "Ag", "Ag", "Ag", "Ag", "Ag", "Ag", "Ag", "Ag", "Ag", "Ag", "Ag", "Ag", "Ag", "Ag", "Ag", "Ag", "Ag", "Ag", "Ag", "Ag", "Ag", "Ag", "Ag", "Ag", "Ag", "Ag", "Ag", "Ag", "Ag", "Ag", "Ag", "Ag", "Ag", "Ag", "Ag", "Ag", "Ag", "Ag", "Ag", "Ag", "Ag", "Ag", "Ag", "Ag", "Ag", "Ag"], "positions_angstrom": [[-3.802, 4.701, 19.78], [-10.797, 4.762, 19.76], [-1.458, 5.549, 19.88], [-8.539, 5.618, 19.774], [-12.794, 3.607, 19.955], [-5.872, 3.671, 19.947], [-1.691, 7.737, 19.539], [-8.748, 7.796, 19.515], [-2.889, 0.527, 18.746], [-9.891, 0.549, 18.784], [-3.908, 7.141, 19.783], [-10.983, 7.198, 19.711], [1.856, 7.658, 17.838], [-5.149, 7.667, 17.902], [-2.538, 3.23, 18.18], [-9.565, 3.24, 18.156], [-4.934, 5.335, 17.848], [-11.983, 5.325, 17.833], [-0.121, 4.279, 18.342], [-7.197, 4.335, 18.274], [-2.614, 1.679, 17.652], [-9.632, 1.679, 17.662], [-0.362, 6.763, 17.533], [-7.352, 6.825, 17.485], [-2.709, 7.817, 17.24], [-9.731, 7.821, 17.212], [-1.224, 1.253, 16.871], [-8.241, 1.244, 16.889], [-3.766, 1.724, 16.458], [-10.786, 1.695, 16.467], [-1.522, 7.0, 16.396], [-8.541, 7.01, 16.37], [-3.992, 4.168, 16.076], [-11.02, 4.152, 16.08], [0.781, 3.324, 16.088], [-6.254, 3.334, 16.079], [-1.921, 5.492, 15.93], [-8.926, 5.479, 15.96], [-6.031, 0.974, 15.743], [-13.062, 0.973, 15.734], [2.202, 7.97, 15.132], [-4.826, 7.97, 15.136], [-1.164, 7.935, 15.129], [-8.222, 7.917, 15.074], [-2.525, 0.96, 14.362], [-9.553, 0.953, 14.361], [-5.19, 5.432, 14.261], [-12.22, 5.431, 14.267], [-2.696, 3.335, 14.183], [-9.727, 3.333, 14.185], [-0.469, 4.304, 14.294], [-7.499, 4.304, 14.284], [2.03, 7.003, 13.844], [-4.997, 7.006, 13.846], [-0.323, 1.797, 13.772], [-7.354, 1.797, 13.773], [-4.887, 1.167, 13.521], [-11.915, 1.175, 13.519], [0.794, 7.572, 12.934], [-6.23, 7.577, 12.931], [-3.745, 6.982, 12.782], [-10.782, 6.981, 12.778], [-6.136, 1.774, 12.667], [-13.168, 1.774, 12.667], [-3.652, 4.519, 12.341], [-10.683, 4.519, 12.341], [-1.386, 5.406, 12.32], [-8.417, 5.406, 12.32], [1.079, 3.354, 12.268], [-5.952, 3.354, 12.268], [-1.549, 7.832, 12.122], [-8.58, 7.832, 12.122], [-2.99, 0.889, 11.376], [-10.022, 0.889, 11.376], [-6.418, 0.857, 11.379], [-13.449, 0.857, 11.379], [1.971, 7.651, 10.564], [-5.06, 7.651, 10.564], [-2.279, 3.325, 10.448], [-9.311, 3.325, 10.448], [-4.884, 5.282, 10.501], [-11.915, 5.282, 10.501], [-0.143, 4.609, 10.467], [-7.174, 4.609, 10.467], [-2.63, 1.766, 10.079], [-9.661, 1.766, 10.079], [-0.251, 7.083, 9.864], [-7.282, 7.083, 9.864], [-2.692, 7.59, 10.015], [-9.723, 7.59, 10.015], [-1.452, 0.983, 9.232], [-8.483, 0.983, 9.232], [-3.824, 1.915, 8.947], [-10.855, 1.915, 8.947], [-1.599, 7.104, 8.93], [-8.63, 7.104, 8.93], [-3.837, 4.381, 8.369], [-10.868, 4.381, 8.369], [0.756, 3.578, 8.479], [-6.275, 3.578, 8.479], [-1.644, 5.584, 8.367], [-8.675, 5.584, 8.367], [-6.09, 1.282, 8.968], [-13.122, 1.282, 8.968], [-11.491, 6.842, 8.183], [-4.46, 6.842, 8.183], [-1.712, 8.224, 7.728], [-8.743, 8.224, 7.728], [-2.443, 0.858, 6.802], [-9.475, 0.858, 6.802], [-4.929, 5.086, 6.354], [-11.961, 5.086, 6.354], [-2.054, 3.192, 6.811], [-9.086, 3.192, 6.811], [-0.308, 4.484, 6.644], [-7.34, 4.484, 6.644], [-11.773, 6.706, 6.583], [-4.742, 6.706, 6.583], [0.258, 0.803, 6.786], [-6.774, 0.803, 6.786], [-4.415, 0.568, 5.5], [-11.446, 0.568, 5.5], [0.946, 7.459, 6.141], [-6.086, 7.459, 6.141], [-3.341, 7.233, 5.8], [-10.372, 7.233, 5.8], [-2.617, 8.622, 6.276], [-9.649, 8.622, 6.276], [-6.465, 11.96, 22.422], [-6.523, 9.082, 22.354], [-3.598, 15.007, 22.37], [-9.36, 11.919, 22.185], [-9.314, 9.056, 22.497], [-6.384, 14.924, 22.461], [-12.15, 11.945, 22.364], [-12.128, 9.074, 22.362], [-9.223, 15.01, 22.422], [-14.906, 11.937, 22.542], [-14.931, 9.058, 22.463], [-12.032, 14.861, 22.309], [-3.626, 12.068, 22.089], [-17.747, 9.146, 22.373], [-14.864, 15.081, 22.497], [-5.002, 13.426, 24.394], [-5.065, 10.565, 24.384], [-5.139, 7.663, 24.445], [-7.867, 13.453, 24.374], [-7.904, 10.572, 24.418], [-7.925, 7.59, 24.442], [-10.653, 13.443, 24.375], [-10.703, 10.568, 24.407], [-10.759, 7.609, 24.45], [-13.462, 13.492, 24.412], [-13.496, 10.508, 24.464], [-13.574, 7.56, 24.417], [-16.3, 13.498, 24.392], [-16.37, 10.559, 24.438], [-16.361, 7.624, 24.433], [-6.463, 12.01, 26.465], [-6.51, 9.075, 26.465], [-3.604, 14.946, 26.465], [-9.276, 12.01, 26.465], [-9.322, 9.075, 26.465], [-6.417, 14.946, 26.465], [-12.088, 12.01, 26.465], [-12.135, 9.075, 26.465], [-9.229, 14.946, 26.465], [-14.901, 12.01, 26.465], [-14.948, 9.075, 26.465], [-12.042, 14.946, 26.465], [-3.651, 12.01, 26.465], [-17.76, 9.075, 26.465], [-14.854, 14.946, 26.465], [-5.034, 13.478, 28.503], [-5.08, 10.543, 28.503], [-5.127, 7.607, 28.503], [-7.846, 13.478, 28.503], [-7.893, 10.543, 28.503], [-7.94, 7.607, 28.503], [-10.659, 13.478, 28.503], [-10.705, 10.543, 28.503], [-10.752, 7.607, 28.503], [-13.471, 13.478, 28.503], [-13.518, 10.543, 28.503], [-13.565, 7.607, 28.503], [-16.284, 13.478, 28.503], [-16.33, 10.543, 28.503], [-16.377, 7.607, 28.503]]}, "run_times": ["search of a film's placings with PET-MAD (188 atoms): 107 s on 16 vCPUs (Intel Xeon).", "r²SCAN+rVV10 relaxation of a slab, 5 runs (60 to 188 atoms): 85 to 795 s each on 16 vCPUs (AMD EPYC).", "r²SCAN+rVV10 levels of a slab (188 atoms): 215 s on 16 vCPUs (AMD EPYC)."]}